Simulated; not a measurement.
{"subject": "A step of wet etching: the Zr–O bond of Zr(OH)₃–OZr(OH)₃, attacked in water by HF₂⁻, with 6 further water molecules", "context": "The cluster is a free molecule that stands for one site of ZrO₂, with no lattice to hold it. A metal starts with at most four neighbours here, fewer than it has in many solids, and so may react far more easily than its film. Its levels include its uptake of water, which is taken to be fast, so they aren't like for like with a nonmetal's. It can take up only the case's own few waters, which it shares with any second metal, so it may still have too few. The etchant is met in buffered and dilute HF. Clusters and etchants are crossed systematically, so this needn't be a workable etch, and one step's rate isn't a film's etch rate.", "cluster_smiles": "[OH][Zr]([OH])([OH])[O:2][Zr:1]([OH])([OH])[OH]", "etchant_smiles": "[F-:3].F", "numbered_atoms": "1 is the centre, 2 leaves it, and 3 or an atom like it attacks. Protons on N, O, S and halogens are free to move, so the names are of the starting forms.", "total_charge": -1, "method": {"search": "A learned potential (OrbMol-v2), with a correction for the solvent that we fitted to DFT, searched at random for the complexes, intermediates and saddles, with protons passing directly or by way of the other molecules. It kept only paths on which the named etchant breaks the named bond, though a water may bind the centre too, and which leave the cluster's other bonds whole. So an attack by another of the molecules, on another bond or on a capping group may be faster. It also left out structures with a further bridge to a metal, which can be much lower. Most of that search ran on a quicker network that we taught to copy the potential, which then refined the lowest. A second search tried more of the waters on each metal, and other ways of sharing them and their protons, at the minima and saddles of the likelier paths, and a third did so again at those that then seemed to decide the barrier. DFT converged those that seemed clearly lower, and ωB97M-V chose among them. B3LYP-D4 binds each of a metal's ligands about 10 kJ/mol more weakly than ωB97M-V. That, and its liking for H₃O⁺, were then allowed for in choosing those forms, the paths and the side wells. All structures are closed shells, so no path by way of radicals, or of the solid's own electrons and holes, was searched.", "structures_and_vibrations": "B3LYP-D4 in PySCF, in a C-PCM continuum of water with SMD's radii (but at least 2 Å for metals), then converged the lowest candidates, followed each saddle downhill to both its ends by relaxations in short steps, and gave the vibrations, by differences of its forces. Its basis is def2-SVP on H to F, and def2-TZVP on heavier atoms without the main groups' f functions, with diffuse functions on N, chalcogens and halogens. Every structure, vibration and energy here is from DFT or beyond. ", "energies": "Final energies are single points by PySCF, in the def2-TZVPD basis with density fitting, in SMD's continuum of water at 25 °C, with SMD18's radii for Br and I and at least 2 Å for each metal. Elements past Kr have def2's scalar-relativistic core potentials, and there is no other relativity, no spin–orbit coupling and no counterpoise correction. The second continuum is C-PCM, with 1.2 times the van der Waals radii (1.32 Å for H, and at least 2.4 Å for metals) and no surface tensions. The values in a vacuum are on the same structures. There most ions with two or more negative charges don't bind their last electrons, which only the basis holds in. CCSD(T) is a composite estimate of its basis limit in a vacuum, with ωB97M-V's solvation energy added: Hartree–Fock in quadruple zeta, MP2's correlation extrapolated from triple and quadruple zeta (both by PySCF), and Psi4's DLPNO-CCSD(T) less its local MP2 in triple zeta, with its normal cut-offs, but for a tight one on pairs and looser ones on triples. The bases are jun-cc-pV(n+d)Z for H, B to F and Al to Cl, cc-pwCVnZ for the d block, and aug-cc-pwCVnZ less its highest diffuse shell for the heavier p block, with core potentials from Cu on. The d block's outer cores and the heavier p block's d shells are correlated, and other cores are frozen. On 14 small reactions of ours, the local approximation was 0.014 eV (0.6% of their mean size) from canonical CCSD(T) on average, and at most 0.04 eV (3%), and bound every complex a little too weakly.", "charges_and_bond_orders": "Charges, Wiberg's bond orders (both in intrinsic atomic orbitals) and frontier levels are ωB97M-V's in SMD. Atoms are numbered by their lines in that point's own structure, and angles are in degrees.", "free_energies": "A free energy adds to each method's energy the zero-point and thermal terms of a rigid rotor and harmonic oscillator, with Grimme's free-rotor entropy for soft modes, at 1 mol/L. Each state is the lowest arrangement that was found for it, with no symmetry number or entropy of conformers, so values are for one bond. Changes of conformer and of hydrogen bonds, the moves of protons away from an intermediate's centre or within the reactants' and products' complexes, and a metal's uptake of water are all taken to be fast.", "barriers_and_rates": "The barrier is the largest rise in free energy along the path, from the separate reactants, their complex, or any intermediate that is reached before that rise's top. B3LYP-D4, with estimated thermal terms, judges which minima off the path are so reached. But where such a minimum seemed deep enough to raise the barrier, and its way in lay within about 30 kJ/mol of that top, ωB97M-V at 25 °C settles it for all methods. Every method's barrier is along the path that is lowest by ωB97M-V, which needn't be its own lowest. Rates are Eyring's, with no tunnelling or recrossing. The continuum is that of pure water at 25 °C at every temperature, which is a rough stand-in for a hot or concentrated bath, and its own entropy is counted in the energy. Bringing molecules together costs a gas's entropy here, so a barrier from the separate reactants probably grows too fast with temperature, by roughly 15 kJ/mol in 100 K, and these rates give no reliable activation energy."}, "known_errors": "These calculations missed their check against measurements, in every method. On 31 measured rates of molecules in water, ωB97M-V's barriers are 13 kJ/mol (17%) off on average, which is over a hundredfold in rate. It orders 49 of 53 clearly different pairs of molecules' rates rightly, but its differences are about as far off as the measured ones are large. Against 19 etch rates of Si, Ge and their compounds, each taken as one site's barrier, it's 27 kJ/mol (30%) off, and orders only 16 of 21 clear pairs rightly, so it doesn't predict selectivities. Its 22 activation energies are 30 kJ/mol (51%) too low on average. No molecule tested an oxidation, fluoride's attack on Si, or any bond of Si or Ge but Si–O, and nothing tested HfO₂, ZrO₂, a low-k film or any III–V compound but AlN. For metals, ωB97M-V's barriers are 15 kJ/mol (29%) too low on average for eight exchanges on dissolved Al and Ga. Against nine etch rates of metals' oxides they are 44 (54%) too low, and order only 8 of 14 clear pairs rightly. In our own tests, three new searches in place of the one, with an earlier and less thorough way of following them up, moved 102 barriers by 4 kJ/mol (6%) on average, 13 of them by over 10, and by at most 26. Converging and vibrating the structures again in a triple-zeta basis on every atom moved 21 smaller cases' barriers by 1.2 kJ/mol (1.4%) on average, and by at most 4. The forces leave out the grid's response. Adding it, on a finer grid, moved 34 structures' free energies by 0.3 kJ/mol on average (0.4% of a typical barrier), and by at most 3.", "separate_reactants": {"about": "The zero of every level is the cluster alone at 1 mol/L, and the etchant together with its waters at 1 mol/L, each in the continuum. Its metal has taken up no more water there, so the other levels include any that it then binds.", "cluster": {"centre": "Zr6", "centre's_charge": 1.84, "centre's_neighbours": [{"atoms": "Zr6–O5", "group": "O(Zr), which leaves", "length_ang": 1.965, "bond_order": 0.93, "charge": -0.84, "hydrogen_bonds_accepted": 0}, {"atoms": "Zr6–O7", "group": "OH", "length_ang": 2.01, "bond_order": 0.8, "charge": -0.86, "hydrogen_bonds_accepted": 1, "angle_from_the_leaving_atom": 103}, {"atoms": "Zr6–O8", "group": "OH", "length_ang": 1.994, "bond_order": 0.86, "charge": -0.87, "hydrogen_bonds_accepted": 0, "angle_from_the_leaving_atom": 111}, {"atoms": "Zr6–O9", "group": "OH", "length_ang": 1.986, "bond_order": 0.89, "charge": -0.86, "hydrogen_bonds_accepted": 0, "angle_from_the_leaving_atom": 114}], "highest_filled_eV": -10.892, "lowest_empty_eV": 0.507}, "etchant_with_its_waters": {"molecules": "HF₂⁻ + 6 H₂O", "highest_filled_eV": -11.17}}, "mechanism": "binding first: the metal takes a new group, beside its waters or in place of one, and the bond breaks afterwards", "lowest_path_found": [{"point": "the reactants' complex", "molecules": "Zr₂H₁₅O₁₁⁺ + 2 F⁻ + 2 H₂O", "free_energy_at_25_C_kJ_per_mol": {"ωB97M-V": -104.1, "PBE0-D3(BJ)": -75.6, "r²SCAN-D4": -98.4, "LC-ωPBE-D3(BJ)": -103.7, "ωB97M-V in C-PCM": -146.5}, "energy_without_thermal_terms_by_ωB97M-V_kJ_per_mol": -187.9, "centre": "Zr6", "centre's_charge": 1.73, "centre's_neighbours": [{"atoms": "Zr6–O5", "group": "OH(Zr), which leaves", "length_ang": 2.163, "bond_order": 0.47, "charge": -0.83, "hydrogen_bonds_accepted": 0}, {"atoms": "Zr6–O7", "group": "OH", "length_ang": 2.049, "bond_order": 0.71, "charge": -0.83, "hydrogen_bonds_accepted": 1, "angle_from_the_leaving_atom": 92}, {"atoms": "Zr6–O8", "group": "OH", "length_ang": 1.998, "bond_order": 0.88, "charge": -0.87, "hydrogen_bonds_accepted": 0, "angle_from_the_leaving_atom": 90}, {"atoms": "Zr6–O9", "group": "OH", "length_ang": 2.001, "bond_order": 0.88, "charge": -0.85, "hydrogen_bonds_accepted": 0, "angle_from_the_leaving_atom": 162}, {"atoms": "Zr6–O15", "group": "OH₂", "length_ang": 2.326, "bond_order": 0.31, "charge": -0.74, "hydrogen_bonds_accepted": 0, "angle_from_the_leaving_atom": 82}, {"atoms": "Zr6–O16", "group": "OH₂", "length_ang": 2.28, "bond_order": 0.34, "charge": -0.74, "hydrogen_bonds_accepted": 0, "angle_from_the_leaving_atom": 80}]}, {"point": "saddle 1", "what": "Between the two ends of its descents, Zr6–F10 forms.", "unstable_mode_per_cm": "80i", "that_mode_mostly_changes": ["Zr6–F10"], "free_energy_at_25_C_kJ_per_mol": {"ωB97M-V": -76.7, "PBE0-D3(BJ)": -38.5, "r²SCAN-D4": -67.3, "LC-ωPBE-D3(BJ)": -71.1, "ωB97M-V in C-PCM": -122.3}, "energy_without_thermal_terms_by_ωB97M-V_kJ_per_mol": -168.6, "centre": "Zr6", "centre's_charge": 1.74, "centre's_neighbours": [{"atoms": "Zr6–O5", "group": "OH(Zr), which leaves", "length_ang": 2.175, "bond_order": 0.46, "charge": -0.82, "hydrogen_bonds_accepted": 0}, {"atoms": "Zr6–O7", "group": "OH", "length_ang": 2.054, "bond_order": 0.74, "charge": -0.86, "hydrogen_bonds_accepted": 1, "angle_from_the_leaving_atom": 95}, {"atoms": "Zr6–O8", "group": "OH", "length_ang": 2.045, "bond_order": 0.77, "charge": -0.85, "hydrogen_bonds_accepted": 1, "angle_from_the_leaving_atom": 94}, {"atoms": "Zr6–F10", "group": "F", "length_ang": 2.668, "bond_order": 0.16, "charge": -0.69, "hydrogen_bonds_accepted": 2, "angle_from_the_leaving_atom": 81}, {"atoms": "Zr6–O12", "group": "OH", "length_ang": 2.002, "bond_order": 0.88, "charge": -0.85, "hydrogen_bonds_accepted": 0, "angle_from_the_leaving_atom": 158}, {"atoms": "Zr6–O15", "group": "OH₂", "length_ang": 2.429, "bond_order": 0.27, "charge": -0.77, "hydrogen_bonds_accepted": 0, "angle_from_the_leaving_atom": 80}, {"atoms": "Zr6–O16", "group": "OH₂", "length_ang": 2.378, "bond_order": 0.29, "charge": -0.74, "hydrogen_bonds_accepted": 0, "angle_from_the_leaving_atom": 83}]}, {"point": "intermediate 1", "what": "an intermediate with the bond whole, and a new group other than water on the metal", "molecules": "Zr₂H₁₃O₁₀F + F⁻ + 3 H₂O", "free_energy_at_25_C_kJ_per_mol": {"ωB97M-V": -133.0, "PBE0-D3(BJ)": -102.5, "r²SCAN-D4": -126.3, "LC-ωPBE-D3(BJ)": -131.6, "ωB97M-V in C-PCM": -174.8}, "energy_without_thermal_terms_by_ωB97M-V_kJ_per_mol": -219.9, "centre": "Zr6", "centre's_charge": 1.76, "centre's_neighbours": [{"atoms": "Zr6–O5", "group": "OH(Zr), which leaves", "length_ang": 2.16, "bond_order": 0.48, "charge": -0.82, "hydrogen_bonds_accepted": 0}, {"atoms": "Zr6–O7", "group": "OH", "length_ang": 2.097, "bond_order": 0.61, "charge": -0.86, "hydrogen_bonds_accepted": 2, "angle_from_the_leaving_atom": 83}, {"atoms": "Zr6–O8", "group": "OH", "length_ang": 2.04, "bond_order": 0.76, "charge": -0.85, "hydrogen_bonds_accepted": 1, "angle_from_the_leaving_atom": 100}, {"atoms": "Zr6–O9", "group": "OH", "length_ang": 2.013, "bond_order": 0.85, "charge": -0.86, "hydrogen_bonds_accepted": 0, "angle_from_the_leaving_atom": 161}, {"atoms": "Zr6–F10", "group": "F", "length_ang": 2.063, "bond_order": 0.54, "charge": -0.61, "hydrogen_bonds_accepted": 1, "angle_from_the_leaving_atom": 87}, {"atoms": "Zr6–O16", "group": "OH₂", "length_ang": 2.316, "bond_order": 0.31, "charge": -0.73, "hydrogen_bonds_accepted": 0, "angle_from_the_leaving_atom": 80}]}, {"point": "saddle 2", "what": "Between the two ends of its descents, Zr6–F10 forms.", "unstable_mode_per_cm": "62i", "that_mode_mostly_changes": ["Zr6–F10"], "free_energy_at_25_C_kJ_per_mol": {"ωB97M-V": -102.9, "PBE0-D3(BJ)": -67.5, "r²SCAN-D4": -93.8, "LC-ωPBE-D3(BJ)": -99.3, "ωB97M-V in C-PCM": -156.8}, "energy_without_thermal_terms_by_ωB97M-V_kJ_per_mol": -184.4, "centre": "Zr6", "centre's_charge": 1.77, "centre's_neighbours": [{"atoms": "Zr6–O5", "group": "OH(Zr), which leaves", "length_ang": 2.139, "bond_order": 0.52, "charge": -0.83, "hydrogen_bonds_accepted": 0}, {"atoms": "Zr6–O7", "group": "OH₂", "length_ang": 2.355, "bond_order": 0.29, "charge": -0.74, "hydrogen_bonds_accepted": 0, "angle_from_the_leaving_atom": 75}, {"atoms": "Zr6–O8", "group": "OH₂", "length_ang": 2.312, "bond_order": 0.31, "charge": -0.75, "hydrogen_bonds_accepted": 0, "angle_from_the_leaving_atom": 81}, {"atoms": "Zr6–O9", "group": "OH", "length_ang": 2.026, "bond_order": 0.81, "charge": -0.89, "hydrogen_bonds_accepted": 0, "angle_from_the_leaving_atom": 114}, {"atoms": "Zr6–F10", "group": "F", "length_ang": 2.78, "bond_order": 0.12, "charge": -0.68, "hydrogen_bonds_accepted": 3, "angle_from_the_leaving_atom": 62}, {"atoms": "Zr6–F11", "group": "F", "length_ang": 2.01, "bond_order": 0.65, "charge": -0.59, "hydrogen_bonds_accepted": 0, "angle_from_the_leaving_atom": 148}, {"atoms": "Zr6–O13", "group": "OH", "length_ang": 2.004, "bond_order": 0.85, "charge": -0.86, "hydrogen_bonds_accepted": 0, "angle_from_the_leaving_atom": 100}]}, {"point": "intermediate 2", "what": "an intermediate with the bond whole, and a new group other than water on the metal", "molecules": "Zr₂H₁₁O₉F₂⁻ + 4 H₂O", "free_energy_at_25_C_kJ_per_mol": {"ωB97M-V": -160.1, "PBE0-D3(BJ)": -124.9, "r²SCAN-D4": -148.0, "LC-ωPBE-D3(BJ)": -156.4, "ωB97M-V in C-PCM": -206.8}, "energy_without_thermal_terms_by_ωB97M-V_kJ_per_mol": -244.4, "centre": "Zr6", "centre's_charge": 1.77, "centre's_neighbours": [{"atoms": "Zr6–O5", "group": "OH(Zr), which leaves", "length_ang": 2.194, "bond_order": 0.42, "charge": -0.81, "hydrogen_bonds_accepted": 0}, {"atoms": "Zr6–O7", "group": "OH", "length_ang": 2.093, "bond_order": 0.62, "charge": -0.87, "hydrogen_bonds_accepted": 1, "angle_from_the_leaving_atom": 91}, {"atoms": "Zr6–O8", "group": "OH", "length_ang": 2.023, "bond_order": 0.82, "charge": -0.88, "hydrogen_bonds_accepted": 0, "angle_from_the_leaving_atom": 173}, {"atoms": "Zr6–O9", "group": "OH", "length_ang": 2.091, "bond_order": 0.62, "charge": -0.87, "hydrogen_bonds_accepted": 1, "angle_from_the_leaving_atom": 80}, {"atoms": "Zr6–F10", "group": "F", "length_ang": 2.07, "bond_order": 0.53, "charge": -0.61, "hydrogen_bonds_accepted": 1, "angle_from_the_leaving_atom": 84}, {"atoms": "Zr6–F11", "group": "F", "length_ang": 2.066, "bond_order": 0.54, "charge": -0.62, "hydrogen_bonds_accepted": 1, "angle_from_the_leaving_atom": 83}]}, {"point": "saddle 3", "what": "Between the two ends of its descents, Zr6–O9 forms and Zr6–O5 breaks.", "unstable_mode_per_cm": "76i", "that_mode_mostly_changes": ["O5–Zr6"], "free_energy_at_25_C_kJ_per_mol": {"ωB97M-V": -99.8, "PBE0-D3(BJ)": -68.6, "r²SCAN-D4": -96.0, "LC-ωPBE-D3(BJ)": -96.7, "ωB97M-V in C-PCM": -152.5}, "energy_without_thermal_terms_by_ωB97M-V_kJ_per_mol": -186.2, "centre": "Zr6", "centre's_charge": 1.81, "centre's_neighbours": [{"atoms": "Zr6–O5", "group": "OH(Zr), which leaves", "length_ang": 3.041, "bond_order": 0.08, "charge": -0.86, "hydrogen_bonds_accepted": 1}, {"atoms": "Zr6–O7", "group": "OH", "length_ang": 2.01, "bond_order": 0.84, "charge": -0.87, "hydrogen_bonds_accepted": 0, "angle_from_the_leaving_atom": 76}, {"atoms": "Zr6–O8", "group": "OH", "length_ang": 2.078, "bond_order": 0.65, "charge": -0.86, "hydrogen_bonds_accepted": 1, "angle_from_the_leaving_atom": 69}, {"atoms": "Zr6–O9", "group": "OH₂", "length_ang": 2.307, "bond_order": 0.32, "charge": -0.76, "hydrogen_bonds_accepted": 0, "angle_from_the_leaving_atom": 54}, {"atoms": "Zr6–F10", "group": "F", "length_ang": 2.047, "bond_order": 0.56, "charge": -0.6, "hydrogen_bonds_accepted": 1, "angle_from_the_leaving_atom": 131}, {"atoms": "Zr6–F11", "group": "F", "length_ang": 2.003, "bond_order": 0.68, "charge": -0.59, "hydrogen_bonds_accepted": 0, "angle_from_the_leaving_atom": 148}, {"atoms": "Zr6–O14", "group": "OH₂", "length_ang": 2.252, "bond_order": 0.37, "charge": -0.74, "hydrogen_bonds_accepted": 0, "angle_from_the_leaving_atom": 80}]}, {"point": "the products' complex", "molecules": "ZrH₈O₆ + ZrH₅O₄F₂⁻ + 3 H₂O", "free_energy_at_25_C_kJ_per_mol": {"ωB97M-V": -134.5, "PBE0-D3(BJ)": -105.3, "r²SCAN-D4": -127.9, "LC-ωPBE-D3(BJ)": -132.6, "ωB97M-V in C-PCM": -197.3}, "energy_without_thermal_terms_by_ωB97M-V_kJ_per_mol": -217.2, "centre": "Zr6", "centre's_charge": 1.79, "centre's_neighbours": [{"atoms": "Zr6–O5", "group": "OH₂(Zr), which leaves", "length_ang": 4.055, "bond_order": 0, "charge": -0.76, "hydrogen_bonds_accepted": 0}, {"atoms": "Zr6–O7", "group": "OH", "length_ang": 2.065, "bond_order": 0.67, "charge": -0.85, "hydrogen_bonds_accepted": 1}, {"atoms": "Zr6–O8", "group": "OH₂", "length_ang": 2.338, "bond_order": 0.29, "charge": -0.73, "hydrogen_bonds_accepted": 0}, {"atoms": "Zr6–O9", "group": "OH", "length_ang": 2.044, "bond_order": 0.75, "charge": -0.85, "hydrogen_bonds_accepted": 1}, {"atoms": "Zr6–F10", "group": "F", "length_ang": 2.029, "bond_order": 0.6, "charge": -0.62, "hydrogen_bonds_accepted": 0}, {"atoms": "Zr6–F11", "group": "F", "length_ang": 2.031, "bond_order": 0.61, "charge": -0.62, "hydrogen_bonds_accepted": 0}, {"atoms": "Zr6–O13", "group": "OH", "length_ang": 2.098, "bond_order": 0.6, "charge": -0.85, "hydrogen_bonds_accepted": 2}]}], "barrier": {"at_25_C_kJ_per_mol": {"ωB97M-V": 60.3, "PBE0-D3(BJ)": 56.3, "r²SCAN-D4": 51.9, "LC-ωPBE-D3(BJ)": 59.6, "ωB97M-V in C-PCM": 54.6}, "range_over_the_methods_kJ_per_mol": 8.4, "that_range_as_percent_of_ωB97M-V's_barrier": 14, "by_ωB97M-V_it_runs": "from intermediate 2 to saddle 3", "its_parts_by_ωB97M-V_kJ_per_mol": {"energy_in_a_vacuum": 30.6, "the_continuum": 27.6, "zero_point_energy": -1.1, "thermal_enthalpy": -3.0, "minus_T_times_entropy": 6.2}, "the_same_rise_by_the_structures'_B3LYP-D4_kJ_per_mol": 58.2}, "rates": [{"celsius": 25, "barrier_by_ωB97M-V_kJ_per_mol": 60.3, "log10_of_the_rate_per_second_with_1_mol_per_L_of_etchant": {"ωB97M-V": 2.2, "PBE0-D3(BJ)": 2.9, "r²SCAN-D4": 3.7, "LC-ωPBE-D3(BJ)": 2.3, "ωB97M-V in C-PCM": 3.2}}, {"celsius": 80, "barrier_by_ωB97M-V_kJ_per_mol": 61.2, "log10_of_the_rate_per_second_with_1_mol_per_L_of_etchant": {"ωB97M-V": 3.8, "PBE0-D3(BJ)": 4.4, "r²SCAN-D4": 5.1, "LC-ωPBE-D3(BJ)": 3.9, "ωB97M-V in C-PCM": 4.7}}], "another_path": {"mechanism": "binding first: the metal takes a new group, beside its waters or in place of one, and the bond breaks afterwards", "points": ["the reactants' complex", {"point": "saddle 4", "what": "Between the two ends of its descents, Zr6–F10 forms.", "unstable_mode_per_cm": "119i", "that_mode_mostly_changes": ["Zr6–F10", "Zr6–O16"], "free_energy_at_25_C_kJ_per_mol": {"ωB97M-V": -66.5, "PBE0-D3(BJ)": -32.7, "r²SCAN-D4": -60.6, "LC-ωPBE-D3(BJ)": -60.7, "ωB97M-V in C-PCM": -117.7}, "energy_without_thermal_terms_by_ωB97M-V_kJ_per_mol": -154.5, "centre": "Zr6", "centre's_charge": 1.71, "centre's_neighbours": [{"atoms": "Zr6–O5", "group": "O(Zr), which leaves", "length_ang": 1.971, "bond_order": 0.92, "charge": -0.86, "hydrogen_bonds_accepted": 0}, {"atoms": "Zr6–O7", "group": "OH₂", "length_ang": 2.29, "bond_order": 0.35, "charge": -0.72, "hydrogen_bonds_accepted": 0, "angle_from_the_leaving_atom": 91}, {"atoms": "Zr6–O9", "group": "OH", "length_ang": 2.027, "bond_order": 0.8, "charge": -0.88, "hydrogen_bonds_accepted": 0, "angle_from_the_leaving_atom": 156}, {"atoms": "Zr6–F10", "group": "F", "length_ang": 2.643, "bond_order": 0.16, "charge": -0.69, "hydrogen_bonds_accepted": 2, "angle_from_the_leaving_atom": 82}, {"atoms": "Zr6–O12", "group": "OH₂", "length_ang": 2.301, "bond_order": 0.35, "charge": -0.74, "hydrogen_bonds_accepted": 0, "angle_from_the_leaving_atom": 89}, {"atoms": "Zr6–O15", "group": "OH", "length_ang": 2.024, "bond_order": 0.81, "charge": -0.83, "hydrogen_bonds_accepted": 1, "angle_from_the_leaving_atom": 102}, {"atoms": "Zr6–O16", "group": "OH₂", "length_ang": 2.571, "bond_order": 0.21, "charge": -0.77, "hydrogen_bonds_accepted": 0, "angle_from_the_leaving_atom": 80}]}, {"point": "intermediate 3", "what": "an intermediate with the bond whole, and a new group other than water on the metal", "molecules": "Zr₂H₁₃O₁₀F + F⁻ + 3 H₂O", "free_energy_at_25_C_kJ_per_mol": {"ωB97M-V": -128.6, "PBE0-D3(BJ)": -102.7, "r²SCAN-D4": -124.6, "LC-ωPBE-D3(BJ)": -126.4, "ωB97M-V in C-PCM": -187.3}, "energy_without_thermal_terms_by_ωB97M-V_kJ_per_mol": -213.3, "centre": "Zr6", "centre's_charge": 1.71, "centre's_neighbours": [{"atoms": "Zr6–O5", "group": "O(Zr), which leaves", "length_ang": 1.986, "bond_order": 0.86, "charge": -0.85, "hydrogen_bonds_accepted": 0}, {"atoms": "Zr6–O7", "group": "OH", "length_ang": 2.042, "bond_order": 0.75, "charge": -0.85, "hydrogen_bonds_accepted": 1, "angle_from_the_leaving_atom": 98}, {"atoms": "Zr6–O8", "group": "OH", "length_ang": 2.051, "bond_order": 0.75, "charge": -0.91, "hydrogen_bonds_accepted": 0, "angle_from_the_leaving_atom": 161}, {"atoms": "Zr6–O9", "group": "OH₂", "length_ang": 2.283, "bond_order": 0.34, "charge": -0.73, "hydrogen_bonds_accepted": 0, "angle_from_the_leaving_atom": 83}, {"atoms": "Zr6–F10", "group": "F", "length_ang": 2.035, "bond_order": 0.58, "charge": -0.59, "hydrogen_bonds_accepted": 1, "angle_from_the_leaving_atom": 97}, {"atoms": "Zr6–O13", "group": "OH₂", "length_ang": 2.308, "bond_order": 0.32, "charge": -0.74, "hydrogen_bonds_accepted": 0, "angle_from_the_leaving_atom": 83}]}, {"point": "saddle 5", "what": "Between the two ends of its descents, Zr6–F11 forms.", "unstable_mode_per_cm": "103i", "that_mode_mostly_changes": ["Zr6–F11"], "free_energy_at_25_C_kJ_per_mol": {"ωB97M-V": -94.8, "PBE0-D3(BJ)": -61.2, "r²SCAN-D4": -89.5, "LC-ωPBE-D3(BJ)": -87.9, "ωB97M-V in C-PCM": -153.6}, "energy_without_thermal_terms_by_ωB97M-V_kJ_per_mol": -185.9, "centre": "Zr6", "centre's_charge": 1.73, "centre's_neighbours": [{"atoms": "Zr6–O5", "group": "O(Zr), which leaves", "length_ang": 2.002, "bond_order": 0.83, "charge": -0.87, "hydrogen_bonds_accepted": 0}, {"atoms": "Zr6–O7", "group": "OH", "length_ang": 2.074, "bond_order": 0.69, "charge": -0.86, "hydrogen_bonds_accepted": 1, "angle_from_the_leaving_atom": 99}, {"atoms": "Zr6–O8", "group": "OH", "length_ang": 2.051, "bond_order": 0.74, "charge": -0.92, "hydrogen_bonds_accepted": 0, "angle_from_the_leaving_atom": 154}, {"atoms": "Zr6–O9", "group": "OH₂", "length_ang": 2.434, "bond_order": 0.26, "charge": -0.76, "hydrogen_bonds_accepted": 0, "angle_from_the_leaving_atom": 85}, {"atoms": "Zr6–F10", "group": "F", "length_ang": 2.005, "bond_order": 0.66, "charge": -0.59, "hydrogen_bonds_accepted": 0, "angle_from_the_leaving_atom": 101}, {"atoms": "Zr6–F11", "group": "F", "length_ang": 2.574, "bond_order": 0.18, "charge": -0.69, "hydrogen_bonds_accepted": 2, "angle_from_the_leaving_atom": 80}, {"atoms": "Zr6–O13", "group": "OH₂", "length_ang": 2.495, "bond_order": 0.22, "charge": -0.75, "hydrogen_bonds_accepted": 0, "angle_from_the_leaving_atom": 82}]}, {"point": "intermediate 4", "what": "an intermediate with the bond whole, and a new group other than water on the metal", "molecules": "Zr₂H₁₁O₉F₂⁻ + 4 H₂O", "free_energy_at_25_C_kJ_per_mol": {"ωB97M-V": -154.2, "PBE0-D3(BJ)": -121.7, "r²SCAN-D4": -145.3, "LC-ωPBE-D3(BJ)": -151.9, "ωB97M-V in C-PCM": -207.1}, "energy_without_thermal_terms_by_ωB97M-V_kJ_per_mol": -242.4, "centre": "Zr6", "centre's_charge": 1.76, "centre's_neighbours": [{"atoms": "Zr6–O5", "group": "O(Zr), which leaves", "length_ang": 2.006, "bond_order": 0.81, "charge": -0.87, "hydrogen_bonds_accepted": 1}, {"atoms": "Zr6–O7", "group": "OH", "length_ang": 2.124, "bond_order": 0.56, "charge": -0.85, "hydrogen_bonds_accepted": 2, "angle_from_the_leaving_atom": 86}, {"atoms": "Zr6–O8", "group": "OH₂", "length_ang": 2.332, "bond_order": 0.3, "charge": -0.73, "hydrogen_bonds_accepted": 0, "angle_from_the_leaving_atom": 85}, {"atoms": "Zr6–O9", "group": "OH", "length_ang": 2.041, "bond_order": 0.75, "charge": -0.85, "hydrogen_bonds_accepted": 1, "angle_from_the_leaving_atom": 102}, {"atoms": "Zr6–F10", "group": "F", "length_ang": 2.06, "bond_order": 0.55, "charge": -0.61, "hydrogen_bonds_accepted": 1, "angle_from_the_leaving_atom": 94}, {"atoms": "Zr6–F11", "group": "F", "length_ang": 2.052, "bond_order": 0.57, "charge": -0.64, "hydrogen_bonds_accepted": 0, "angle_from_the_leaving_atom": 163}]}, {"point": "saddle 6", "what": "Between the two ends of its descents, H26 moves from O15 to O17 and H29 moves from O17 to O5.", "unstable_mode_per_cm": "569i", "that_mode_mostly_changes": ["O17–H29", "O5–H29"], "free_energy_at_25_C_kJ_per_mol": {"ωB97M-V": -110.3, "PBE0-D3(BJ)": -83.4, "r²SCAN-D4": -111.3, "LC-ωPBE-D3(BJ)": -114.0, "ωB97M-V in C-PCM": -156.4}, "energy_without_thermal_terms_by_ωB97M-V_kJ_per_mol": -183.0, "centre": "Zr6", "centre's_charge": 1.79, "centre's_neighbours": [{"atoms": "Zr6–O5", "group": "OH(Zr), which leaves", "length_ang": 2.09, "bond_order": 0.58, "charge": -0.85, "hydrogen_bonds_accepted": 0}, {"atoms": "Zr6–O7", "group": "OH", "length_ang": 2.097, "bond_order": 0.61, "charge": -0.86, "hydrogen_bonds_accepted": 1, "angle_from_the_leaving_atom": 90}, {"atoms": "Zr6–O8", "group": "OH", "length_ang": 2.007, "bond_order": 0.83, "charge": -0.87, "hydrogen_bonds_accepted": 1, "angle_from_the_leaving_atom": 93}, {"atoms": "Zr6–O9", "group": "OH₂", "length_ang": 2.355, "bond_order": 0.28, "charge": -0.74, "hydrogen_bonds_accepted": 0, "angle_from_the_leaving_atom": 84}, {"atoms": "Zr6–F10", "group": "F", "length_ang": 2.028, "bond_order": 0.62, "charge": -0.61, "hydrogen_bonds_accepted": 0, "angle_from_the_leaving_atom": 169}, {"atoms": "Zr6–F11", "group": "F", "length_ang": 2.052, "bond_order": 0.56, "charge": -0.61, "hydrogen_bonds_accepted": 1, "angle_from_the_leaving_atom": 88}], "other_changing_bonds": [{"atoms": "O5–H29", "length_ang": 1.136, "bond_order": 0.48}, {"atoms": "O15–H26", "length_ang": 1.043, "bond_order": 0.62}, {"atoms": "O17–H26", "length_ang": 1.494, "bond_order": 0.22}, {"atoms": "O17–H29", "length_ang": 1.307, "bond_order": 0.35}]}, "intermediate 2", "saddle 3", "the products' complex"], "barrier_at_25_C_kJ_per_mol": {"ωB97M-V": 60.3, "PBE0-D3(BJ)": 56.3, "r²SCAN-D4": 51.9, "LC-ωPBE-D3(BJ)": 59.6, "ωB97M-V in C-PCM": 54.6}}, "net_reaction": {"about": "That bond's reaction with the neutral reagent, between separate molecules in the continuum with no explicit water, each at 1 mol/L but for water, which is pure. Against eight measured equilibria, ωB97M-V's net reactions are 28 kJ/mol (109%) too favourable for the four in which HF replaces a borate's OH, and 6 (47%) off on average for the rest. Against the NBS tables (Wagman et al., J. Phys. Chem. Ref. Data 11, Suppl. 2, 1982), ωB97M-V in SMD hydrates a lone HF 14 kJ/mol (43%) too weakly, and a water 4 kJ/mol (16%) too strongly, which by itself makes the side with HF too high.", "smiles": "F + [OH][Zr]([OH])([OH])[O][Zr]([OH])([OH])[OH] >> [OH][Zr]([OH])([OH])[F] + [OH][Zr]([OH])([OH])[OH]", "free_energy_at_25_C_kJ_per_mol": {"ωB97M-V": -51.7, "PBE0-D3(BJ)": -47.3, "r²SCAN-D4": -50.2, "LC-ωPBE-D3(BJ)": -54.2, "CCSD(T)": -39.8, "ωB97M-V in C-PCM": -50.4}, "energy_without_thermal_terms_by_ωB97M-V_kJ_per_mol": -27.8}, "other_saddles_or_held_points": {"about": "These are the structures' own B3LYP-D4 energies, with no thermal terms, above the reactants' complex. None is on the paths above.", "list": [{"between": ["intermediate 2", "an intermediate with the bond whole, and a new group other than water on the metal"], "is_a_saddle": true, "energy_kJ_per_mol": 1.2, "changing_bonds_ang": ["O–H 1.25", "O–H 1.64", "O–H 1.18"]}, {"between": ["intermediate 3", "intermediate 1"], "is_a_saddle": true, "energy_kJ_per_mol": 10.7, "changing_bonds_ang": ["O–H 1.31", "O–H 1.14"]}, {"between": ["the products' complex", "an intermediate with the bond whole, and a new group other than water on the metal"], "is_a_saddle": true, "energy_kJ_per_mol": 13.4, "changing_bonds_ang": ["O–Zr 2.99"]}]}, "starts_in_the_search": 9331, "series": ["M(OH)₃–OM(OH)₃, in which what changes is the element M", "Zr(OH)₃–OZr(OH)₃ with each etchant"], "structures_ang": {"the separate cluster": ["O -2.193 0.197 0.410", "Zr -0.830 1.626 0.613", "O -0.705 2.315 2.484", "O -1.152 3.175 -0.607", "O 0.803 0.642 0.095", "Zr 1.154 -1.198 -0.498", "O -0.678 -2.026 -0.481", "O 2.355 -2.143 0.782", "O 2.017 -1.304 -2.283", "H -1.859 -0.671 0.086", "H -0.730 1.782 3.292", "H -1.416 3.128 -1.537", "H -1.011 -2.685 -1.108", "H 2.250 -2.194 1.743", "H 1.997 -0.644 -2.992"], "the reactants' complex": ["O 2.405 -0.348 3.316", "Zr 1.513 -0.443 1.513", "O 3.157 -0.308 0.313", "O 1.431 1.854 1.710", "O 0.152 -0.038 -0.125", "Zr -0.789 1.550 -1.252", "O -0.316 2.954 0.162", "O 0.826 1.694 -2.420", "O -2.141 2.609 -2.278", "F -2.436 -1.222 1.419", "F 0.087 -2.072 -1.905", "O 2.404 -0.690 -2.337", "O -1.184 -3.224 0.157", "O 1.224 -2.405 1.369", "O -1.435 -0.218 -2.619", "O -2.570 0.797 -0.045", "O -0.480 -0.206 2.639", "H 2.456 0.346 3.986", "H 3.867 0.341 0.418", "H 0.773 2.355 1.124", "H -0.988 3.440 0.662", "H 1.456 0.942 -2.475", "H 0.151 -0.861 -0.670", "H 2.723 -0.562 -1.412", "H 1.607 -1.260 -2.236", "H 2.272 2.334 1.674", "H -0.880 -1.045 -2.423", "H -1.684 -2.483 0.581", "H 0.413 -2.827 1.008", "H -3.473 0.921 -0.370", "H -3.053 2.539 -2.588", "H -2.364 -0.483 -2.539", "H -0.789 -2.838 -0.660", "H -2.553 -0.045 0.530", "H -0.492 -0.460 3.573", "H -1.288 -0.636 2.198"], "saddle 1": ["O 3.039 -1.511 2.186", "Zr 1.504 -0.535 1.378", "O 2.255 1.361 1.104", "O 0.448 -0.116 3.048", "O -0.273 -0.095 0.249", "Zr -1.024 1.124 -1.387", "O -1.524 2.720 -0.194", "O -2.975 0.600 -1.071", "O -1.402 1.985 2.546", "F 1.111 0.074 -2.594", "F -1.142 -3.027 -0.692", "O -1.101 1.941 -3.213", "O -2.693 -1.467 0.785", "O 2.401 -0.897 -0.699", "O -1.180 -1.079 -2.399", "O 1.062 2.230 -1.109", "O 0.632 -2.611 1.018", "H 3.398 -2.401 2.296", "H 2.173 1.999 1.828", "H 1.898 -0.513 -1.502", "H -0.926 3.483 -0.167", "H -3.596 1.222 -0.662", "H 0.717 -0.259 3.966", "H -0.518 1.911 -3.983", "H -0.269 -1.068 -2.763", "H -0.758 1.257 2.680", "H -1.186 -1.839 -1.744", "H -2.961 -0.785 0.127", "H 3.337 -0.681 -0.821", "H 1.510 1.986 -0.243", "H -1.042 -0.592 0.616", "H -1.410 2.165 1.579", "H -2.240 -2.158 0.243", "H 1.589 1.763 -1.787", "H -0.071 -2.807 0.300", "H 1.215 -3.382 1.081"], "intermediate 1": ["O 3.077 -0.401 2.782", "Zr 1.799 0.045 1.309", "O 1.386 1.972 1.555", "O 0.083 -0.319 2.808", "O 0.236 -0.176 -0.168", "Zr -0.586 1.174 -1.640", "O -0.844 2.413 0.031", "O -2.524 0.537 -1.649", "O -0.737 2.698 -2.946", "F -0.169 -0.269 -3.055", "F -0.775 -2.620 0.242", "O -2.060 0.955 2.012", "O -3.011 -1.138 0.473", "O 3.165 0.294 -0.214", "O -0.696 -2.886 -2.419", "O 1.671 1.621 -1.901", "O 1.569 -2.250 1.106", "H 3.280 -1.150 3.356", "H 0.592 2.294 1.059", "H -0.167 -1.242 2.970", "H -1.160 3.319 -0.096", "H -2.913 0.117 -2.430", "H -0.103 3.339 -3.294", "H -1.669 1.535 1.308", "H -2.480 0.212 1.511", "H -0.767 0.168 2.555", "H -0.504 -1.964 -2.690", "H -2.894 -0.574 -0.331", "H 3.687 -0.430 -0.588", "H 2.326 1.127 -1.312", "H -0.255 -1.030 -0.111", "H -0.735 -2.839 -1.434", "H -2.235 -1.748 0.446", "H 1.951 2.548 -1.924", "H 0.646 -2.540 0.809", "H 1.814 -2.793 1.871"], "saddle 2": ["O -2.302 0.520 1.894", "Zr -2.005 0.201 -0.143", "O -2.359 -1.822 -0.107", "O -3.848 0.822 -0.681", "O 0.089 -0.426 0.126", "Zr 1.650 -1.661 -0.658", "O -0.123 -3.150 -0.232", "O 0.408 -1.369 -2.586", "O 3.115 -0.631 -1.605", "F 2.363 0.688 0.647", "F 2.161 -3.317 -1.675", "O 1.784 1.516 3.039", "O 2.486 -2.297 1.049", "O -0.772 2.558 2.725", "O -1.077 2.293 0.049", "O -1.386 0.385 -2.156", "O 1.398 2.492 -0.981", "H -2.583 -0.209 2.465", "H -0.189 -3.897 -0.846", "H -4.212 0.982 -1.562", "H -1.035 -2.717 -0.202", "H 0.002 -2.163 -2.964", "H 0.139 2.206 2.872", "H -0.193 2.394 -0.405", "H 2.060 1.208 2.130", "H -1.346 1.753 2.625", "H -0.915 2.557 0.995", "H 2.479 -3.182 1.439", "H 0.622 0.259 0.580", "H 3.396 0.152 -1.103", "H 1.438 2.103 -1.868", "H 1.833 1.819 -0.388", "H -0.340 -0.671 -2.493", "H -3.186 -2.221 -0.410", "H 2.442 2.180 3.294", "H -1.992 0.642 -2.863"], "intermediate 2": ["O -1.542 -1.038 2.087", "Zr -1.541 0.849 0.782", "O 0.369 1.293 2.015", "O -2.547 1.671 2.307", "O 0.039 -0.196 -0.232", "Zr 1.408 -1.886 0.065", "O -0.018 -2.908 1.207", "O 2.839 -3.302 0.262", "O 1.909 -0.733 1.737", "F 2.643 -0.845 -1.229", "F 0.456 -2.635 -1.609", "O -1.764 -1.216 -2.568", "O 1.518 3.120 0.008", "O 2.053 1.587 -2.263", "O -1.273 2.466 -0.408", "O -2.980 -0.019 -0.347", "O -0.665 1.371 -2.923", "H -1.371 -0.915 3.033", "H 0.281 1.591 2.932", "H -2.576 1.572 3.267", "H -0.549 -3.618 0.819", "H 3.737 -3.351 -0.091", "H 1.131 1.485 -2.594", "H 1.294 2.496 0.724", "H -2.226 -0.881 -1.763", "H -1.003 1.795 -2.099", "H -0.415 2.932 -0.357", "H -1.001 -1.729 -2.226", "H 0.077 0.139 -1.142", "H 2.458 -1.063 2.462", "H -1.063 0.471 -2.924", "H -0.961 -1.822 1.781", "H 1.752 2.552 -0.766", "H 1.029 0.507 2.001", "H 2.294 0.697 -1.922", "H -3.792 -0.435 -0.025"], "saddle 3": ["O -0.378 1.381 3.570", "Zr -1.284 1.864 -0.505", "O -1.706 -0.151 0.118", "O -3.184 2.243 -1.133", "O 0.727 1.191 -0.377", "Zr 1.889 -1.525 -1.097", "O 3.506 -0.339 -0.967", "O 0.987 -0.655 -2.754", "O 1.648 -0.672 1.033", "F 2.177 -3.198 0.048", "F 2.811 -2.677 -2.451", "O -0.684 -1.128 2.444", "O -1.503 2.552 1.426", "O -0.252 -2.100 -0.699", "O -0.548 3.598 -1.322", "O -1.119 0.849 -2.608", "O -0.056 -3.725 1.555", "H -0.769 1.844 2.777", "H -0.866 -1.321 -0.441", "H -3.614 2.077 -1.982", "H 3.691 0.280 -0.247", "H 0.954 -1.168 -3.574", "H 1.305 0.219 0.690", "H -0.342 -2.750 0.037", "H -0.551 -0.318 2.991", "H -0.210 -2.914 2.083", "H 0.388 3.812 -1.434", "H -1.567 3.504 1.591", "H 1.416 1.731 -0.786", "H 0.899 -1.011 1.580", "H -2.642 -0.390 0.063", "H 0.874 -3.657 1.255", "H -1.131 1.445 -3.371", "H 0.561 1.620 3.559", "H -1.138 -0.781 1.630", "H -0.288 0.270 -2.702"], "the products' complex": ["O -2.060 2.208 1.792", "Zr -1.412 1.890 -0.187", "O -1.702 -0.296 0.433", "O -3.198 1.725 -1.132", "O 0.610 1.656 0.888", "Zr 2.043 -1.906 -0.416", "O -0.016 -2.011 -0.526", "O 1.731 -2.121 -2.723", "O 2.144 -1.726 1.617", "F 3.972 -1.920 -1.044", "F 2.221 -3.928 -0.325", "O -1.937 -0.040 3.147", "O 2.121 0.175 -0.671", "O 0.845 0.159 3.114", "O -1.130 3.861 -0.531", "O -0.258 1.175 -1.739", "O -0.483 -0.839 -3.471", "H -2.071 0.881 2.764", "H -1.819 -0.453 1.397", "H -3.682 0.897 -1.253", "H -1.025 -0.967 0.093", "H 0.930 -1.638 -3.088", "H 0.633 1.203 1.774", "H 1.270 -0.578 2.606", "H -2.707 -0.233 3.701", "H -1.664 2.932 2.298", "H -1.375 4.603 0.037", "H 2.935 0.612 -0.956", "H 1.268 1.137 0.336", "H 2.250 -2.511 2.174", "H 2.482 -1.883 -3.287", "H -0.485 -0.043 -2.863", "H 0.647 0.859 -1.525", "H -0.490 -2.302 -1.318", "H -0.090 -0.099 3.254", "H -0.499 -0.479 -4.370"], "saddle 4": ["O 1.820 -1.080 3.373", "Zr 0.689 -0.207 1.916", "O 1.932 1.396 1.412", "O -0.593 0.769 3.141", "O -0.290 0.068 0.171", "Zr -0.490 0.425 -1.758", "O -0.690 2.674 -1.379", "O -3.822 -1.092 -0.146", "O 0.133 0.662 -3.672", "F 1.629 -1.151 -1.870", "F -1.839 -2.902 -0.024", "O -0.858 -1.822 -2.087", "O 0.495 3.573 0.798", "O 2.109 -1.498 0.575", "O -2.499 0.566 -1.950", "O 1.846 1.414 -1.340", "O -0.534 -2.136 1.966", "H 2.418 -1.837 3.408", "H 2.772 1.553 1.866", "H 2.202 -2.439 0.783", "H -0.253 3.039 -0.546", "H -3.138 -1.795 -0.049", "H 0.971 0.615 -4.150", "H 0.068 -2.138 -2.134", "H -1.263 -2.280 -1.275", "H -0.602 0.707 4.106", "H -1.605 2.994 -1.373", "H 1.044 2.799 1.108", "H 1.926 -1.426 -0.419", "H 1.962 1.446 -0.356", "H -3.414 -0.468 -0.788", "H -2.961 0.673 -2.795", "H -0.156 3.720 1.501", "H 2.244 0.557 -1.599", "H -1.059 -2.466 1.155", "H -0.193 -2.913 2.433"], "intermediate 3": ["O -2.296 -0.097 1.593", "Zr -0.993 1.536 0.572", "O 0.034 1.823 2.331", "O -2.628 2.676 1.052", "O 0.046 -0.047 -0.050", "Zr 1.268 -1.405 -0.828", "O 2.484 -0.122 -1.851", "O 2.482 -3.051 -0.985", "O 2.418 -1.090 1.118", "F 0.118 -1.894 -2.435", "F -1.064 -2.086 2.538", "O -1.006 0.377 -3.457", "O -0.032 -2.873 0.390", "O 0.975 -0.545 3.213", "O -0.016 2.944 -0.558", "O -2.338 1.005 -1.258", "O 1.105 2.008 -2.856", "H -1.836 -0.905 1.993", "H -0.262 2.453 3.004", "H -3.583 2.533 1.061", "H 3.290 -0.401 -2.308", "H 2.775 -3.745 -0.382", "H 0.633 0.357 2.966", "H -0.458 -2.584 1.266", "H -1.873 0.765 -2.118", "H 0.718 2.407 -2.034", "H -0.279 3.876 -0.572", "H -0.643 -0.497 -3.197", "H 1.679 1.274 -2.521", "H 3.078 -1.759 1.356", "H -0.239 0.997 -3.332", "H -2.944 0.211 2.243", "H 0.311 -3.769 0.522", "H 1.892 -0.877 1.961", "H 0.206 -1.148 3.047", "H -3.022 1.653 -1.485"], "saddle 5": ["O -1.351 -0.163 2.215", "Zr -0.895 1.436 0.607", "O 0.399 2.382 1.889", "O -2.661 2.183 1.327", "O 0.407 0.043 0.015", "Zr 1.247 -1.749 -0.288", "O 0.680 -2.052 -2.259", "O 1.672 -3.697 0.195", "O 2.602 -1.199 1.658", "F 3.007 -1.212 -1.085", "F 0.220 -2.107 2.045", "O -1.315 -0.424 -3.048", "O -1.129 -2.499 -0.156", "O -0.019 1.982 -3.437", "O -0.725 2.735 -0.979", "O -2.300 0.049 -0.683", "O 2.906 1.470 1.992", "H -0.707 -0.944 2.244", "H 0.157 3.135 2.446", "H -3.437 1.766 1.723", "H 1.355 -2.024 -2.953", "H 1.451 -4.147 1.022", "H -0.236 2.302 -2.515", "H -1.684 -1.700 -0.285", "H -3.245 0.259 -0.727", "H 1.985 1.856 1.960", "H -1.247 3.549 -1.020", "H -0.585 -1.053 -2.790", "H 3.367 1.857 1.232", "H 2.734 -0.218 1.768", "H -0.845 0.414 -3.276", "H -1.576 0.088 3.122", "H -1.103 -2.625 0.814", "H 1.908 -1.445 2.304", "H 0.941 1.852 -3.439", "H -1.981 -0.101 -1.637"], "intermediate 4": ["O -2.066 0.265 1.312", "Zr -1.088 1.492 -0.432", "O 0.168 2.277 1.336", "O -2.508 2.828 0.186", "O 0.256 -0.018 -0.410", "Zr 0.367 -2.006 -0.166", "O -0.390 -1.668 1.789", "O -1.845 -2.029 -0.906", "O 2.322 -2.245 0.370", "F 0.750 -2.358 -2.159", "F -0.114 -3.987 0.073", "O 2.684 1.141 -0.915", "O 1.141 0.357 2.834", "O 3.505 -0.077 1.466", "O -0.170 2.740 -1.725", "O -2.285 0.409 -1.751", "O -0.650 -0.612 -3.798", "H -1.484 -0.507 1.605", "H 0.545 1.564 1.948", "H -3.072 2.896 0.966", "H -0.656 -2.405 2.356", "H -2.076 -2.702 -1.563", "H 3.358 0.527 0.704", "H 2.480 2.082 -1.016", "H -3.188 0.685 -1.965", "H -0.125 -1.243 -3.264", "H -0.394 3.668 -1.873", "H 1.799 0.713 -0.774", "H -1.256 -0.202 -3.142", "H 3.165 -0.939 1.109", "H -0.256 2.938 1.905", "H -2.293 0.766 2.108", "H 0.602 -0.418 2.533", "H 2.871 -3.004 0.129", "H 2.028 0.214 2.419", "H -2.126 -1.140 -1.287"], "saddle 6": ["O -1.180 -1.181 2.414", "Zr -1.492 0.586 1.055", "O -0.236 1.504 2.399", "O -3.237 1.226 1.763", "O 0.169 0.128 -0.134", "Zr 1.404 -1.552 -0.267", "O 1.174 -1.899 1.788", "O 3.075 -0.440 -0.222", "O -0.634 -2.724 -0.406", "F 2.255 -3.384 -0.454", "F 1.137 -1.505 -2.302", "O -1.536 -0.744 -2.870", "O 2.507 1.403 1.995", "O 3.106 1.862 -1.790", "O -1.550 2.326 -0.343", "O -2.440 -0.849 -0.201", "O 0.437 1.877 -1.808", "H -0.220 -1.533 2.249", "H -0.460 1.752 3.307", "H -4.119 1.598 1.652", "H 1.439 -2.745 2.174", "H 3.184 0.360 -0.789", "H 2.107 1.939 -1.813", "H 2.671 0.750 1.285", "H -1.911 -0.734 -1.960", "H -0.792 2.275 -1.058", "H -2.380 2.576 -0.774", "H -0.602 -0.998 -2.732", "H 0.353 0.888 -0.958", "H -0.773 -3.212 -1.232", "H 0.149 1.528 -2.664", "H -1.771 -1.928 2.230", "H 1.527 1.411 2.119", "H -1.409 -2.076 -0.333", "H 3.406 2.625 -1.274", "H -3.358 -1.112 -0.048"]}, "run_times": ["search by a learned potential (OrbMol-v2) plus a model of solvation (36 atoms): 1,417 s on 32 vCPUs (Intel Xeon).", "convergence of saddles, with the descents to their ends, by B3LYP-D4 in C-PCM water, in PySCF, 22 runs (36 atoms): 852 to 2,552 s each on 16 vCPUs (AMD EPYC, Intel Xeon).", "relaxation of the lowest candidates by B3LYP-D4 in C-PCM water, in PySCF, 14 runs (36 atoms): 97 to 1,618 s each on 16 vCPUs (AMD EPYC, Intel Xeon).", "search by a learned potential (OrbMol-v2) plus a model of solvation, 6 runs (15 to 36 atoms): 187 to 3,948 s each on 16 vCPUs (AMD EPYC, Intel Xeon).", "vibrations by B3LYP-D4 in C-PCM water, in PySCF, 30 runs (36 atoms): 879 to 1,751 s each on 32 vCPUs (AMD EPYC, Intel Xeon).", "def2-TZVPD single points in PySCF, in four functionals in SMD water, and in ωB97M-V also in C-PCM and a vacuum, 28 runs (36 atoms): 747 to 1,253 s each on 16 vCPUs (AMD EPYC, Intel Xeon).", "relaxation of the lowest candidates by B3LYP-D4 in C-PCM water, in PySCF (15 atoms): 233 s on 8 vCPUs (AMD EPYC).", "vibrations by B3LYP-D4 in C-PCM water, in PySCF, 3 runs (15 to 21 atoms): 340 to 367 s each on 16 vCPUs (AMD EPYC, Intel Xeon).", "relaxation of the lowest candidates by B3LYP-D4 in C-PCM water, in PySCF, 5 runs (2 to 21 atoms): 12 to 281 s each on 4 vCPUs (AMD EPYC).", "def2-TZVPD single points in PySCF, in four functionals in SMD water, and in ωB97M-V also in C-PCM and a vacuum, 6 runs (2 to 21 atoms): 11 to 511 s each on 4 vCPUs (AMD EPYC).", "search by a learned potential (OrbMol-v2) plus a model of solvation, 3 runs (2 to 9 atoms): 11 to 240 s each on 4 vCPUs (AMD EPYC).", "vibrations by B3LYP-D4 in C-PCM water, in PySCF, 3 runs (2 to 9 atoms): 7 to 133 s each on 4 vCPUs (AMD EPYC)."]}